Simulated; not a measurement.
{"formula": "Sc2Cu3Al5", "space_group": "Cmc2_1", "property": "plasma frequency and Fermi velocity", "method": {"name": "r²SCAN", "program": "The DFT code and BoltzTraP2 26.3.1", "known_error": "In our tests on 28 metals, its plasma frequencies missed the measured ones by 13% in the median and were mostly too high, most of all in the magnets Fe and FeSn, at 1.7 and 2.6 times the measured."}, "notes": ["BoltzTraP2 interpolated the bands from 2108 irreducible k-points. The sums over the Fermi surface are at 300 K, without spin–orbit coupling. The plasma frequency is Drude's, unscreened. All electrons are taken to have one mean free path λ, which isn't calculated. Correlations that make electrons heavier are left out."], "structure": {"cell": {"a": 4.05, "b": 23.886, "c": 6.528}, "sites": [["Sc", "4a", 0, 0.0199, 0], ["Sc", "4a", 0, 0.3253, 0.0315], ["Cu", "4a", 0, 0.1091, 0.7453], ["Cu", "4a", 0, 0.2723, 0.5417], ["Cu", "4a", 0, 0.4535, 0.7798], ["Al", "4a", 0, 0.0988, 0.3588], ["Al", "4a", 0, 0.2077, 0.8363], ["Al", "4a", 0, 0.2097, 0.242], ["Al", "4a", 0, 0.3765, 0.5095], ["Al", "4a", 0, 0.4459, 0.168]], "relaxed_in": "r²SCAN", "starting_structure": "a calculated one from the Alexandria database"}, "values": {"plasma_frequency_eV": 3.5, "rms_fermi_velocity_1e5_m_per_s": 4.48, "resistivity_times_mean_free_path_1e-16_ohm_m2": 19.5, "lowest_plasma_frequency_eV": 1.9, "highest_plasma_frequency_eV": 4.7, "resistivity_times_mean_free_path_along_best_axis_1e-16_ohm_m2": 11.5, "resistivity_times_mean_free_path_along_worst_axis_1e-16_ohm_m2": 62.5}, "ground_state": {"method": "r²SCAN", "program": "dft", "energy_above_hull_meV_per_atom": 20, "magnetic_order": "none"}, "notes_on_the_results": {"notes": ["The plasma frequency is 4.70 eV along a, 3.34 along c and 1.90 along b, with a root mean square of 3.50.", "The resistivity times λ is 11.5 × 10⁻¹⁶ Ω m² along a, 19.6 along c and 62.5 along b, with a harmonic mean of 19.5."]}, "run_times": {"this_property": ["r²SCAN single point with band energies, 12 runs (20 atoms, 144 k-points): from 24 s (bands at 62 k-points) to 3.3 min (bands at 703 k-points) on 16 vCPUs, summing to 18 min.", "BoltzTraP2, band interpolation and Boltzmann transport, 5 runs (20 atoms, 10 bands): from 3 s (62 irreducible k-points) to 23 s (2,108 irreducible k-points) on 4 vCPUs (AMD EPYC), summing to 43 s.", "Together these used 4.8 vCPU-hours."]}}